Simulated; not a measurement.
{"formula": "Na2NiCl2F2", "space_group": "C2/m", "property": "relaxed structure and formation energy", "method": {"name": "r²SCAN+U (U = 2.4 eV on Ni)", "program": "dft", "known_error": "On oxides and halides with a U in our tests, it missed measured formation enthalpies by 0.03 eV per atom and volumes by 1% on average. Its competing phases and elements may have used any of our builds. Put on one zero, their energies agreed within 0.13 meV per atom in nine of ten, but about one magnetic run in fifty ended in another state."}, "notes": ["A learned potential took the relaxation's first steps, and DFT finished it. No distortion of lower symmetry was looked for, except any that an order of spins or orbitals brings, so the crystal may be unstable against one.", "The hull is built from a list of measured and predicted phases of these elements, in the same method. Most of those were relaxed by a learned potential and then loosely by DFT, which in a few left the potential's cell as it was.", "The energies of the metals with a U, and of O₂, F₂ and Cl₂, each have a shift that is fitted to measured formation enthalpies.", "In our tests on fluorides of Cr and Co, the method favoured the metal's higher valence by about 0.2 eV per metal atom, which bears on the energy above the hull.", "The formation energy is relative to bcc Na, Ni's fitted energy, Cl₂'s fitted energy and F₂'s fitted energy.", "Our list of phases has no other structure of this formula, so none was compared.", "In our tests on five chlorides and bromides, the gap in r²SCAN with a U was up to 1.5 eV too narrow. We have tested no fluoride, whose gap may be several eV too narrow.", "r²SCAN+U can choose the wrong magnetic order, or give one to a crystal that really has none."], "caution": "Some of these results are doubtful; see the notes after them.", "structure": {"cell": {"a": 11.841, "b": 3.578, "c": 6.426, "beta": 120.16}, "sites": [["Na", "4i", 0.2077, 0, 0.6704], ["Ni", "2a", 0, 0, 0], ["Cl", "4i", 0.4268, 0, 0.1687], ["F", "4i", 0.1711, 0, 0.292]], "relaxed_in": "r²SCAN+U (U = 2.4 eV on Ni)", "before_relaxation": {"source": "a calculated one from the Alexandria database", "space_group": "C2/m", "cell": {"a": 12.021, "b": 3.62, "c": 6.462, "beta": 119.22}, "sites": [["Na", "4i", 0.2111, 0, 0.6756], ["Ni", "2a", 0, 0, 0], ["Cl", "4i", 0.4256, 0, 0.1679], ["F", "4i", 0.168, 0, 0.2909]]}}, "values": {"formation_energy_eV_per_atom": -2.158, "energy_above_hull_meV_per_atom": 29, "band_gap_eV": 3.68, "gap_is_direct": false, "least_direct_gap_eV": 4.11, "density_g_per_cm3": 3.01, "volume_Å3_per_atom": 16.82, "magnetic_order": "ferromagnetic", "kind_of_order_is_decided_in_this_method": false, "net_moment_μB_per_formula_unit": 2.0, "dimensions_of_bonding": 3, "is_polar": false, "nearest_neighbours_Å": {"Ni–F": 1.95, "Na–F": 2.23, "Ni–Cl": 2.46}, "neighbours": {"Na": "3 F (2 at 2.23 and 1 at 2.25 Å) and 3 Cl (2 at 2.91 and 1 at 2.94 Å)", "Ni": "2 F at 1.95 Å (180° apart) and 4 Cl at 2.46 Å [NiF₂Cl₄ octahedron, angles 87 to 93°]", "Cl": "2 Ni at 2.46 Å (93° apart) and 3 Na (2 at 2.91 and 1 at 2.94 Å)", "F": "1 Ni at 1.95 Å and 3 Na (2 at 2.23 and 1 at 2.25 Å)"}, "shortest_distances_of_other_pairs_Å": {"Na–Na": 3.35, "Na–Ni": 3.51, "Ni–Ni": 3.58}, "lowest_mixture_of_other_formulas": [{"formula": "NaNiF3", "space_group": "Pnma", "share_of_atoms": 0.476, "formation_energy_eV_per_atom": -2.61, "structure_is_from": "the Materials Project"}, {"formula": "NaCl", "space_group": "Fm-3m", "share_of_atoms": 0.381, "formation_energy_eV_per_atom": -2.086, "structure_is_from": "the Materials Project"}, {"formula": "NiCl2", "space_group": "R-3m", "share_of_atoms": 0.143, "formation_energy_eV_per_atom": -1.044, "structure_is_from": "the Materials Project"}], "energy_above_that_mixture_meV_per_atom": 29}, "notes_on_the_results": {"notes": ["Another state ties with parallel spins, which are shown by convention.", "Through its 3 Cl and 3 F, Na shares edges with 6 Na and 3 Ni, and corners with 3 Ni. Through its 4 Cl and 2 F, Ni shares edges with 6 Na and 2 Ni, and corners with 6 Na.", "The magnetic order is undecided, since the lowest states are too close to rank with confidence.", "Occupations of the d shells' natural orbitals, out of 1 for each spin, with U = 2.4 eV on Ni: Ni, majority 1.00 × 4, 0.99 and minority 1.00 × 3, 0.14, 0.13.", "The band gap runs from the top of the valence bands at the zone-boundary point k = (1, 0, 0) in the majority spin to the bottom of the conduction bands at a point near k = (0.88, 0.22, −0.47) in the other. The least direct gap within one spin lies at a point near k = (1, 0.15, −0.5). Here k is in the reciprocal axes of the conventional cell."]}, "run_times": {"relaxation_and_ground_state": ["The learned potential PET-OMat, first guess at the structure, which DFT may not use (7 atoms): 10 s on 4 vCPUs (Intel Xeon).", "r²SCAN+U single point, 12 runs: from 6 s (7 atoms, 48 k-points, light settings) to 18 s (14 atoms, 36 k-points, spin-polarised, light settings) on 4 vCPUs (Intel Xeon), summing to 2.2 min.", "r²SCAN+U single point, 4 runs (spin-polarised): from 6 s to 14 s (both of those: 28 atoms, 32 k-points, light settings) on 16 vCPUs, summing to 40 s.", "r²SCAN+U relaxation (7 atoms, 80 k-points, spin-polarised, 6 steps): 29 s on 4 vCPUs (Intel Xeon).", "r²SCAN+U single point with band energies, 3 runs (7 atoms, 384 k-points, spin-polarised): from 5 s (bands at 30 k-points) to 13 s (bands at 158 k-points) on 16 vCPUs, summing to 29 s.", "Together these used 30 vCPU-minutes."]}}